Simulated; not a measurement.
{"material": "amorphous Al₅₈Si₂₈Ca₁₄ oxide", "nominal_atomic_percent": {"Al": 22.57, "Ca": 5.45, "O": 61.09, "Si": 10.89}, "how_its_cells_were_made": "The learned potential PET-MAD-S 1.6 cooled 6 melts of about 101 atoms (starting temperature 3500 to 4300 K) at 77 to 94 K/ps, with its pressure corrected to DFT's, to 45% of their starting temperature, and then to 300 K in a few ps. VASP, in r²SCAN+rVV10 without spin, then relaxed each glass's atoms and volume at 0 K. Springs kept the hot anions from pairing. So fast a quench leaves more disorder than a real glass has, and the composition may really crystallise or unmix.", "cell": "Number 1 of 6. One cell's values scatter about the glass's.", "atoms_in_the_cell": {"Al": 22, "Ca": 5, "O": 60, "Si": 11}, "structure": {"method": "A learned potential's quench, last relaxed in r²SCAN+rVV10 by our DFT code.", "cubic_cell_side_angstrom": 10.623, "positions_angstrom": {"Al": [[7.57, 8.36, 8.57], [4.19, 2.13, 3.39], [1.37, 5.88, 7.09], [7.36, 8.41, 3.29], [5.74, 4.83, 0.24], [8.51, 6.29, 6.78], [10.08, 10.2, 9.0], [1.63, 3.04, 0.21], [8.27, 5.48, 9.9], [1.51, 8.6, 0.6], [6.71, 3.68, 4.69], [2.02, 9.84, 8.46], [7.13, 2.93, 9.51], [2.78, 5.73, 9.95], [6.28, 1.86, 1.71], [2.64, 0.4, 4.62], [0.01, 7.56, 5.56], [3.2, 0.5, 1.52], [5.92, 10.56, 8.57], [8.24, 9.47, 6.26], [7.38, 5.44, 2.4], [8.28, 0.95, 4.54]], "Ca": [[5.39, 9.9, 5.3], [4.34, 7.59, 1.25], [4.96, 5.06, 7.78], [1.1, 5.69, 2.27], [2.07, 2.71, 7.26]], "O": [[9.08, 4.8, 6.01], [3.17, 9.39, 5.13], [2.61, 0.83, 8.52], [4.0, 2.98, 8.74], [6.9, 1.65, 8.31], [8.81, 3.59, 9.78], [2.46, 1.0, 3.0], [0.41, 9.21, 5.13], [7.19, 5.79, 0.64], [8.25, 2.81, 4.65], [0.06, 2.65, 0.9], [6.66, 9.26, 7.27], [4.78, 1.02, 2.05], [4.57, 7.34, 6.1], [2.12, 4.62, 0.5], [6.66, 9.33, 9.78], [7.32, 0.66, 0.94], [4.11, 1.31, 4.92], [6.91, 0.94, 5.7], [9.5, 1.08, 9.6], [3.41, 3.67, 3.07], [1.92, 7.13, 5.93], [9.32, 0.34, 5.93], [3.04, 8.71, 7.7], [4.86, 0.51, 9.86], [8.74, 8.93, 0.49], [6.67, 4.57, 9.15], [3.17, 6.34, 2.76], [8.42, 7.18, 2.5], [4.97, 0.66, 7.23], [6.0, 2.69, 3.33], [0.79, 2.93, 9.19], [10.44, 6.67, 7.17], [5.41, 5.22, 2.08], [0.56, 10.29, 7.56], [6.16, 3.03, 0.4], [0.89, 9.52, 9.84], [4.53, 5.82, 10.12], [7.03, 5.37, 4.15], [8.1, 6.7, 8.57], [0.26, 8.0, 1.7], [0.02, 6.2, 4.37], [6.46, 8.92, 1.81], [2.9, 9.47, 1.19], [4.7, 5.26, 4.7], [1.07, 4.42, 6.1], [6.02, 7.72, 4.14], [6.68, 6.14, 6.49], [9.18, 1.35, 3.04], [5.93, 3.29, 6.29], [2.34, 7.24, 10.62], [8.92, 9.32, 8.1], [10.51, 3.73, 3.82], [8.76, 7.83, 5.8], [9.61, 6.3, 0.21], [2.87, 1.76, 0.26], [2.54, 5.41, 8.24], [7.74, 9.78, 4.33], [8.38, 3.96, 2.26], [1.32, 1.06, 5.58]], "Si": [[3.17, 8.13, 6.18], [10.05, 2.52, 10.03], [7.28, 9.71, 0.67], [9.4, 7.57, 1.19], [3.73, 1.57, 9.43], [0.26, 10.54, 5.97], [6.08, 1.77, 6.8], [9.17, 2.96, 3.24], [10.41, 4.75, 5.12], [4.12, 5.11, 3.15], [5.8, 6.45, 5.15]]}}, "density": {"method": "The volume that VASP's r²SCAN+rVV10 gave after the learned potential's quench.", "known_error": "It was 4% from the measured density (root mean square) in 45 oxide glasses and dense films.", "g_per_cm3": 2.86}, "thermal_conductivity": {"method": "Calculated by the harmonic theory of Allen and Feldman, in r²SCAN+rVV10 without spin, by our plane-wave PAW DFT code. That relaxed the cell's atoms again at its volume, to 0.003 eV/Å, and found its force constants by perturbation theory, at 500 eV and Γ. They were interpolated to 4×4×4 wavevectors, with the long-ranged forces of the Born charges. A mode's diffusivity sums its couplings to the others by the heat flux, and we gave that sum's delta function a Gaussian's standard deviation of 1.5 meV, which is four spacings of the lower half of the modes. The modes have Bose–Einstein statistics, and the structure is frozen at every temperature. Anharmonicity, the long free paths of sound waves, any electrons' heat and a film's interfaces are left out.", "known_error": "It usually reads low, and it failed its check on films. For about 55 bulk oxide glasses at room temperature, it gave a median 0.8 of the measured value, and 0.65 to 1.1 for eight in ten. About a quarter of those were measured as diffusivities, which we multiplied by our own heat capacities. For 19 oxide and nitride films the median was 0.8 too, but that range was 0.5 to 1.6, and it predicted the changes between one laboratory's films no better than assuming none. In–Zn and In–Ga–Zn oxides read 0.45 to 0.75, and no oxide of Hf or Zr could be checked. Other temperatures are nearly unchecked, and the cold values can be much lower still, as Si₃N₄'s was at 100 K.", "at_300_k_w_per_m_k": 1.01, "along_x_y_and_z_at_300_k_w_per_m_k": [1.01, 1.06, 0.973], "by_temperature_w_per_m_k": {"100 K": 0.455, "150 K": 0.665, "200 K": 0.819, "250 K": 0.931, "300 K": 1.01, "400 K": 1.12, "500 K": 1.19, "600 K": 1.23}}, "dielectric_response": {"method": "Perturbation theory in r²SCAN+rVV10 by our DFT code, on a shifted 2×2×2 mesh, with the ions' part from the harmonic modes at Γ. One soft mode can dominate that part in a cell.", "known_error": "These weren't themselves checked against measurements. In 356 oxide cells both constants were a median 2% above those of a method in VASP, whose static constant erred by about 25% against measured oxides. That one was 1.6 to 1.8 times too high for five of nine films with much La or Zr, and only 0.4 to 0.6 of the four highest measured constants, those of Nb₂O₅, SrTa₂O₆, LaLuO₃ and a bismuth borate.", "electronic_dielectric_constant": 2.64, "static_dielectric_constant": 7.91, "mean_born_charges_e": {"Al": 2.68, "Ca": 2.38, "O": -1.75, "Si": 3.09}}, "run_times": ["r²SCAN+rVV10 relaxation, perturbation theory with a field and Allen–Feldman sums in our DFT code (98 atoms): 355 s on 16 vCPUs (AMD EPYC)."]}